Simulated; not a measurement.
{"formula": "YCuO3", "space_group": "Pbcm", "property": "effective masses", "method": {"name": "r²SCAN without spin–orbit coupling or phonons, as the bare bands' conductivity masses, averaged over each edge's carriers at 300 K", "program": "The DFT code and BoltzTraP2 26.3.1", "known_error": "We have no test on the edges of a gap that may lie between d levels, whose masses depend strongly on the functional."}, "notes": ["A carrier's mass is the harmonic mean over directions.", "The distance to the next band is the least at one k-point, among the states within 0.1 eV of the edge.", "Coordinates of k are in the reciprocal axes of the conventional cell.", "The remaining notes are on the crystal's structure and ground state.", "In our tests on oxides and fluorides of Cu or Ag that is beyond divalent, the gap in r²SCAN was typically 45 to 65% narrower than HSE06's, which may itself be too wide."], "caution": "Some of these results are doubtful; see the notes after them.", "structure": {"cell": {"a": 3.749, "b": 12.205, "c": 5.274}, "sites": [["Y", "4d", 0.2439, 0.0823, 0.25], ["Cu", "4d", 0.4154, 0.8266, 0.25], ["O", "4c", 0.3446, 0.25, 0], ["O", "8e", 0.2454, 0.5815, 0.5113]], "relaxed_in": "r²SCAN", "starting_structure": "a calculated one from the Alexandria database"}, "values": {"electron_mass_mₑ": 2.8, "electron_masses_by_direction_mₑ": {"along c": 1.1, "along a": 9.0, "along b": 18}, "electron_density_of_states_mass_mₑ": 9.5, "effective_density_of_conduction_states_at_300_K_per_cm3": 7.4e+20, "conduction_bottom_at": "near k = (0.01, 0.05, 0.41)", "distance_to_the_next_conduction_band_eV": 0.0, "hole_mass_mₑ": 1.5, "hole_masses_by_direction_mₑ": {"along c": 1.1, "along b": 1.4, "along a": 2.8}, "hole_density_of_states_mass_mₑ": 2.4, "effective_density_of_valence_states_at_300_K_per_cm3": 9.3e+19, "valence_top_at": "near k = (0.32, 0, 0)", "distance_to_the_next_valence_band_eV": 0.03}, "ground_state": {"method": "r²SCAN", "program": "dft", "energy_above_hull_meV_per_atom": 8, "magnetic_order": "none"}, "notes_on_the_results": {"notes": ["The gap of these bands, 1.33 eV, is well under HSE06's with spin–orbit coupling, 2.53, but HSE06 can overstate the gaps of such compounds, so either may be the nearer.", "The remaining notes are on the crystal's structure and ground state.", "Only estimates put some other structures of this formula higher, so one may still be lower. They rest partly on a stored DFT result in the DFT code's r²SCAN+rVV10, shifted by a fit to the scale of the DFT code's r²SCAN, and partly on structures that a learned potential relaxed, and DFT didn't."]}, "run_times": {"this_property": ["r²SCAN single point with band energies, 6 runs (20 atoms, 40 k-points): from 5 s (bands at 56 k-points) to 41 s (bands at 247 k-points) on 16 vCPUs, summing to 2.4 min.", "r²SCAN single point with band energies (20 atoms, 40 k-points, bands at 1 k-point): 7 s on 4 vCPUs (AMD EPYC).", "BoltzTraP2, band interpolation and Boltzmann transport (20 atoms, 10 bands, 786 irreducible k-points): 39 s on 4 vCPUs (AMD EPYC).", "Together these used 41 vCPU-minutes."]}}